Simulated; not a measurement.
{"formula": "Cs2NaAlSb2", "space_group": "Ibam", "property": "orbital make-up of the electronic states", "method": {"name": "r²SCAN+rVV10, with Löwdin's projections of the states", "program": "our DFT code", "known_error": "In our tests on 61 crystals, our DFT code and VASP agreed within 0.05 eV on a centre and 1 point on a share nine times in ten, but another choice of orbitals often changes a share by 10 to 60% of itself, and typically moves a centre by 0.1 eV, or by 0.3 for an early metal's d and 0.7 for a metal's p."}, "notes": ["Our DFT code projects the states on free atoms' orbitals, made orthogonal by Löwdin's method, and our own script averages over energy, so counts and shares are approximate.", "A shell's centre is the mean energy of the middle 80% of its filled states, over all its element's atoms, and its marks are the means around their 10% and 90% points. Its count includes its share of the bonds, so a formally empty shell has one too.", "Energies are from the valence-band top, and states are counted down to −17 eV. A shell may have gaps between its marks, so its centre is a mean and needn't be a level. Weight in a distant band can pull a mark far out, and the centre too.", "The shares of the highest filled and the lowest empty state are means over any states that are degenerate with them. Those within 0.3 eV can differ, since a flatter band nearby can outweigh that state.", "The empty d shell of Cs isn't projected on, so the other atoms' shares take in part of that weight.", "These states are calculated without spin–orbit coupling, which would split Cs 5p and Sb 5p.", "The remaining notes are on the crystal's structure and ground state.", "The gap in r²SCAN+rVV10 is typically 20 to 30% too narrow, by our tests.", "With spin–orbit coupling a gap in r²SCAN+rVV10 is usually too narrow, so it needn't be nearer the real one than the gap without."], "caution": "Some of these results are doubtful; see the notes after them.", "values": {"filled_shells": {"Cs 5p": {"electrons_per_atom": 5.9, "centre_eV": -9.57, "lower_mark_eV": -9.9, "upper_mark_eV": -9.0}, "Al 3p": {"electrons_per_atom": 2.0, "centre_eV": null, "lower_mark_eV": null, "upper_mark_eV": -1.0}, "Sb 5s": {"electrons_per_atom": 1.6, "centre_eV": -8.23, "lower_mark_eV": -9.8, "upper_mark_eV": -5.0}, "Sb 5p": {"electrons_per_atom": 4.3, "centre_eV": -1.3, "lower_mark_eV": -3.6, "upper_mark_eV": -0.2}}, "shares_within_0.3_eV_of_the_valence_band_top_percent": {"Sb 5p": 92, "Al 3p": 1, "the rest": 7}, "shares_within_0.3_eV_of_the_conduction_band_bottom_percent": {"Sb 5p": 18, "Al 3p": 5, "Sb 5s": 1, "the rest": 76}, "shares_of_the_highest_filled_state_percent": {"Sb 5p": 95, "the rest": 5}, "shares_of_the_lowest_empty_state_percent": {"Sb 5p": 10, "the rest": 90}}, "structure": {"cell": {"a": 7.302, "b": 16.912, "c": 7.082}, "sites": [["Cs", "8j", 0.2282, 0.173, 0], ["Na", "4a", 0, 0, 0.25], ["Al", "4b", 0.5, 0, 0.25], ["Sb", "8j", 0.2047, 0.4121, 0]], "relaxed_in": "r²SCAN+rVV10", "starting_structure": "a calculated one, made by putting other elements into a structure from the Materials Project or the Crystallography Open Database and relaxing it with the learned potential PET-OMat"}, "ground_state": {"method": "r²SCAN+rVV10", "program": "our DFT code", "energy_above_hull_meV_per_atom": 0, "magnetic_order": "none"}, "notes_on_the_results": {"notes": ["Part of Al 3p lies far down, among the s bands, which pull its lower mark down to −9.0 eV, and can pull its centre too, which comes out at −3.62 eV, so neither is given as a value.", "The highest energy at which Cs 5p holds most of the states is −8.79 eV, with no empty range between that and the next filled states.", "The rest of the states lies in shells that aren't named, such as most elements' outer s, or in no orbital, as between the atoms. At the conduction-band bottom it is so large that the named shells are a poor description. Most metals' empty p shells aren't projected on, so their neighbours' counts and shares take in part of that weight."]}, "run_times": {"this_property": ["Our DFT code, r²SCAN+rVV10 single point with density of states (12 atoms, 4×4×4 k-mesh, 9×9×9 k-mesh for the density of states): 21 s on 16 vCPUs (AMD EPYC)."]}}